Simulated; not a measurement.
{"formula": "CuInHfSeS2", "space_group": "Cmcm", "property": "band gap", "method": {"name": "HSE06, without phonons or spin–orbit coupling, but for the values that name the coupling", "program": "dft", "known_error": "In our tests on nine compounds of Cu with an early transition metal, HSE06 was usually too wide, by 0.3 eV on average, and in two such oxides of Ag it was within 0.25."}, "notes": ["HSE06's band edges were sought on its k-mesh, at points where the ground state's bands lie at or near their edges, and where its own levels pointed to a narrower gap. So a place that symmetry doesn't fix is usually taken from those bands, and is only rough.", "The change that spin–orbit coupling makes to the gap is from HSE06 made self-consistent with it.", "Coordinates of k are in the reciprocal axes of the conventional cell."], "structure": {"cell": {"a": 3.715, "b": 14.321, "c": 9.993}, "sites": [["Cu", "4c", 0, 0.4604, 0.25], ["In", "4c", 0, 0.7548, 0.25], ["Hf", "4a", 0, 0, 0], ["Se", "4c", 0, 0.072, 0.25], ["S", "8f", 0, 0.3815, 0.0532]], "relaxed_in": "r²SCAN", "starting_structure": "a calculated one from the Open Quantum Materials Database"}, "values": {"band_gap_eV": 1.3, "gap_type": "indirect", "valence_top_at": "zone-boundary point k = (0, 1, 0)", "conduction_bottom_at": "near k = (0.44, 1, 0)", "least_direct_gap_eV": 1.45, "least_direct_gap_at": "Γ", "band_gap_with_spin_orbit_eV": 1.24, "least_direct_gap_with_spin_orbit_eV": 1.42}, "ground_state": {"method": "r²SCAN", "program": "dft", "energy_above_hull_meV_per_atom": 105, "band_gap_eV": 0.81, "band_gap_with_spin_orbit_eV": 0.78, "magnetic_order": "none"}, "run_times": {"this_property": ["HSE06 single point with band energies, 2 runs (12 atoms): 11 s (20 k-points, bands at 1 k-point) and 38 s (81 k-points, bands at 6 k-points) on 16 vCPUs (AMD EPYC).", "HSE06 single point (12 atoms, 81 k-points): 34 s on 16 vCPUs (AMD EPYC).", "HSE06+SOC single point with band energies (12 atoms, 20 k-points, bands at 1 k-point): 38 s on 32 vCPUs (AMD EPYC).", "Together these used 42 vCPU-minutes."]}}